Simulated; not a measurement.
{"formula": "Cu2HfSe3", "space_group": "C2/m", "property": "point defect", "of": {"defect": "interstitial H"}, "method": {"name": "DD-RSH-CAM supercell at one k-point, with the atoms held where r²SCAN left them after a search in PBEsol, and corrected for its size", "program": "VASP 6.6.1, with our DFT code for the band gap and the permittivities, our DFT code for the step to the valence-band top, and pydefect 0.10.1 for the correction", "known_error": "Hydrogen's levels were 0.13 eV from measured ones on average in eight semiconductors. Any check of this hybrid's levels against measurement, here or in the notes, used r²SCAN's step from the supercell's highest filled level to the valence-band top. None was repeated with the hybrid's own step, which is used here. That step is calculated in our DFT code, and is taken to be the same in VASP."}, "notes": ["Charges from +1 to −1 were calculated, in a supercell of 48 atoms whose images lie 10.3 Å apart. There, at one mean-value k-point, away from Γ, VASP relaxed twelve defect structures with PBEsol, and then, with r²SCAN, the best at each charge that the defect held. A relaxation stops, often at its first step in the second functional, once it is predicted to gain under 4 meV more in the first or 8 meV in the second, and that gain is counted. One that runs out of steps may have up to 50 meV left. The size correction (after Kumagai and Oba) uses a static permittivity of 10 to 22 by axis.", "Only its likeliest places were calculated, so a lower one may have been missed. Only the nearest neighbours are listed, so longer bonds may be left out.", "The remaining notes are on the crystal's structure and ground state.", "r²SCAN puts Cu's and Ag's filled d levels too high, so such a compound's gap is typically 0.6 to 1.1 eV too narrow, and can close."], "values": {"host_band_gap_eV": 1.46, "stable_charges": [1, -1], "transition_levels": [{"charges": "+1/-1", "above_valence_band_eV": 1.12, "below_conduction_band_eV": 0.34}]}, "structure": {"cell": {"a": 19.151, "b": 3.855, "c": 6.842, "beta": 96.83}, "sites": [["Cu", "4i", 0.045, 0, 0.1596], ["Cu", "4i", 0.2906, 0, 0.5587], ["Hf", "4i", 0.3524, 0, 0.9525], ["Se", "4i", 0.0848, 0, 0.8328], ["Se", "4i", 0.2459, 0, 0.2153], ["Se", "4i", 0.4161, 0, 0.6451]], "relaxed_in": "r²SCAN", "starting_structure": "a calculated one, made by putting other elements into a structure from the Materials Project or the Crystallography Open Database and relaxing it with the learned potential PET-OMat"}, "ground_state": {"method": "r²SCAN", "program": "our DFT code", "energy_above_hull_meV_per_atom": 0, "magnetic_order": "none"}, "notes_on_the_results": {"notes": ["VASP then ran DD-RSH-CAM on four of the defect's structures and on the perfect cell, with the atoms held. Those are the states that were stable in r²SCAN or might become so, and the hybrid hasn't tested any other charge. The valence-band top is the perfect cell's highest level, moved by DD-RSH-CAM's own step from its k-point to the true top, and the gap of 1.5 eV is DD-RSH-CAM's by our DFT code. These values leave out spin–orbit coupling, which narrows the ground state's gap by 0.04 eV. The step from the perfect cell's highest filled level to the valence-band top is 0.25 eV, by two DD-RSH-CAM runs in our DFT code on r²SCAN's structures: the perfect supercell at its one k-point, and the crystal's own cell on a k-mesh. Having only one k-point shifts that level, usually downwards through the exact exchange, and counting the step from it cancels that error. DD-RSH-CAM's share of exact exchange falls from 100% at short range to 10% at long range, which is the inverse of the crystal's electronic permittivity, and is half way between at 0.4 Å. Where a band edge is made of d levels whose shell isn't full, DD-RSH-CAM's gap can be far too wide: by 1 to 3 eV in the monoxides from MnO to NiO (Liu et al., 2020, J. Phys.: Condens. Matter 32, 015502). In our tests it is 0.7 eV too wide in TiO₂, whose shell is empty, and in LiCoO₂, whose cobalt has no moment, it is 6.5 eV where HSE06 gives 4.2. In our tests DD-RSH-CAM gives Cu₂O its measured gap, but makes those of CuCl, CuBr and CuI 0.5 to 0.8 eV too wide.", "As the Fermi level rises through the gap, the defect's charge goes from +1 to −1. (+1/−1) lies 1.12 eV above the valence-band top and 0.34 eV below the conduction-band bottom. It takes more than one electron at once (negative U), and there the charge 0 lies 0.19 eV higher.", "Counting from the valence-band top, the study from r²SCAN's energies, in HSE06's gap of 1.3 eV, has (+1/−1) at 0.82 eV. That puts (+1/−1) 0.45 eV below HSE06's conduction-band bottom.", "At a charge of +1, it has 1 Se at 1.51 Å. At a charge of −1, it has 3 Cu at 1.71 to 1.76 Å.", "In r²SCAN the lowest state at a charge of −1 came from the proton's own structure, and lies 0.31 eV below the best from the other starting structures."]}, "run_times": {"this_property": ["Our DFT code, r²SCAN DFPT permittivity and Born charges with their ground state (12 atoms, 135 k-points, 600-point k-mesh for the density and further k-points of its own for the field's response): 3.0 min on 16 vCPUs (AMD EPYC).", "Our DFT code, RPA@r²SCAN dielectric matrix at one q-point with its ground state (12 atoms, 4 k-points, 1,046 empty bands, 150 eV screening cutoff): 38 s on 16 vCPUs (Intel Xeon).", "Our DFT code, DD-RSH-CAM single point (12 atoms, 64 k-points): 4.2 min on 16 vCPUs (Intel Xeon).", "Our DFT code, DD-RSH-CAM's screened stand-in single point with band energies (12 atoms, 64 k-points, bands at 3 k-points): 4.2 min on 16 vCPUs (Intel Xeon).", "Our DFT code, r²SCAN single point (12 atoms, 36 k-points): 31 s on 4 vCPUs (Intel Xeon).", "Our DFT code, HSE06 single point with band energies (12 atoms, 64 k-points, bands at 3 k-points): 5.1 min on 16 vCPUs (Intel Xeon).", "Our DFT code, r²SCAN single point with band energies (12 atoms, 100 k-points, bands at 4 k-points): 23 s on 4 vCPUs (Intel Xeon).", "Our DFT code, r²SCAN DFPT Γ-point phonons, permittivity and Born charges with their ground state (12 atoms, 135 k-points, 600-point k-mesh for the density and further k-points of its own for the field's response): 11 min on 16 vCPUs (Intel Xeon).", "pydefect, finite-size charge corrections, 22 runs: 2 to 3 s each on 4 vCPUs, summing to 50 s.", "Our DFT code, DD-RSH-CAM single point of the perfect supercell for the step to the valence-band top (48 atoms, 1 k-point): 30 s on 16 vCPUs (Intel Xeon).", "Our DFT code, DD-RSH-CAM single point with band edges for the step to the valence-band top (12 atoms, 84 k-points): 47 s on 16 vCPUs (Intel Xeon).", "Its runs, timed or not, include those on the perfect crystal, and the semilocal search for the defect's structures."]}}